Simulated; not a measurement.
{"formula": "GaGeBr5", "space_group": "Cc", "property": "effective masses", "method": {"name": "r²SCAN+rVV10 without spin–orbit coupling or phonons, as the bare bands' conductivity masses, averaged over each edge's carriers at 300 K", "program": "The DFT code and BoltzTraP2 26.3.1", "known_error": "In our tests against HSE06 with spin–orbit coupling, r²SCAN's mean masses were 8% off for the electrons of 12 semiconductors and 13% off for the holes of nine, which were mostly too light."}, "notes": ["A carrier's mass is the harmonic mean over directions.", "The distance to the next band is the least at one k-point, among the states within 0.1 eV of the edge.", "Coordinates of k are in the reciprocal axes of the conventional cell.", "The remaining notes are on the crystal's structure and ground state.", "The gap of a halide in r²SCAN+rVV10 is typically 25 to 35% too narrow, by our tests."], "caution": "The crystal's structure or ground state is in some doubt; see the notes after the results.", "values": {"electron_mass_mₑ": 0.93, "electron_masses_by_direction_mₑ": {"along [10−1]": 0.4, "along b": 2.0, "at 7° from [101]": 4.4}, "electron_density_of_states_mass_mₑ": 2.1, "effective_density_of_conduction_states_at_300_K_per_cm3": 7.6e+19, "conduction_bottom_at": "near k = (0.17, 0.04, 0.19)", "distance_to_the_next_conduction_band_eV": 0.31, "hole_mass_mₑ": 1.0, "hole_masses_by_direction_mₑ": {"at 4° from [10−1]": 0.52, "at 10° from [101]": 1.0, "along b": 9.3}, "hole_density_of_states_mass_mₑ": 1.5, "effective_density_of_valence_states_at_300_K_per_cm3": 4.5e+19, "valence_top_at": "Γ", "distance_to_the_next_valence_band_eV": 0.36}, "structure": {"cell": {"a": 11.127, "b": 9.161, "c": 10.185, "beta": 116.86}, "sites": [["Ga", "4a", 0, 0.1883, 0], ["Ge", "4a", 0.256, 0.2055, 0.7312], ["Br", "4a", 0.0877, 0.2989, 0.5099], ["Br", "4a", 0.134, 0.3121, 0.9145], ["Br", "4a", 0.1456, 0.0603, 0.2191], ["Br", "4a", 0.3339, 0.4464, 0.3181], ["Br", "4a", 0.4212, 0.1178, 0.5965]], "relaxed_in": "r²SCAN+rVV10", "starting_structure": "a calculated one from the Alexandria database"}, "ground_state": {"method": "r²SCAN+rVV10", "program": "dft", "energy_above_hull_meV_per_atom": 49, "magnetic_order": "none"}, "notes_on_the_results": {"notes": ["The remaining notes are on the crystal's structure and ground state.", "The crystal's relaxation moved far from the starting structure."]}, "run_times": {"this_property": ["r²SCAN+rVV10 single point with band energies, 6 runs (14 atoms, 30 k-points): from 20 s (bands at 33 k-points) to 1.9 min (bands at 266 k-points) on 16 vCPUs (Intel Xeon), summing to 5.8 min.", "r²SCAN+rVV10 single point with band energies (14 atoms, 30 k-points, bands at 1 k-point): 27 s on 4 vCPUs (Intel Xeon).", "BoltzTraP2, band interpolation and Boltzmann transport (14 atoms, 4 bands, 558 irreducible k-points): 23 s on 4 vCPUs (AMD EPYC).", "Together these used 95 vCPU-minutes."]}}